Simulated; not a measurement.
{"formula": "MgSe2", "space_group": "Pa-3", "property": "point defect", "of": {"defect": "O on Se's site"}, "method": {"name": "HSE06 supercell at one k-point, with the atoms held where r²SCAN left them after a search in PBEsol, and corrected for its size", "program": "VASP 6.6.1, with our DFT code for the band gap and the permittivities, and pydefect 0.10.1 for the correction"}, "notes": ["An electron that might trap itself beside it wasn't sought. Only the nearest neighbours are listed, so longer bonds may be left out.", "The remaining notes are on the crystal's structure and ground state.", "The gap in r²SCAN is typically 20 to 30% too narrow, by our tests."], "caution": "Some of these results are doubtful; see the notes after them.", "values": {"host_band_gap_eV": 2.64, "stable_charges": [0, -1, -2], "transition_levels": [{"charges": "0/-1", "above_valence_band_eV": 1.35, "below_conduction_band_eV": 1.29}, {"charges": "-1/-2", "above_valence_band_eV": 1.42, "below_conduction_band_eV": 1.22}]}, "structure": {"cell": {"a": 6.473}, "sites": [["Mg", "4a", 0, 0, 0], ["Se", "8c", 0.394, 0.394, 0.394]], "relaxed_in": "r²SCAN", "starting_structure": "a calculated one from the Materials Project"}, "ground_state": {"method": "r²SCAN", "program": "our DFT code", "energy_above_hull_meV_per_atom": 0, "magnetic_order": "none"}, "notes_on_the_results": {"notes": ["Charges from +2 to −2 were calculated, in a supercell of 48 atoms whose images lie 11.2 Å apart. There, at one mean-value k-point, away from Γ, VASP relaxed 18 defect structures with PBEsol, and then, with r²SCAN, the best at each charge that the defect held. A relaxation stops, often at its first step in the second functional, once it is predicted to gain under 4 meV more in the first or 8 meV in the second, and that gain is counted. One that runs out of steps may have up to 50 meV left. The size correction (after Kumagai and Oba) uses a static permittivity of 10.1.", "VASP then ran HSE06 on three of the defect's structures and on the perfect cell, with the atoms held. Those are the states that were stable in r²SCAN or might become so, and the hybrid hasn't tested any other charge. The valence-band top is the perfect cell's highest level, moved by r²SCAN's step from its k-point to the true top, and the gap of 2.6 eV is HSE06's by our DFT code.", "As the Fermi level rises through the gap, the defect's charge goes from 0 to −1, then −2. (0/−1) lies 1.35 eV above the valence-band top and 1.29 eV below the conduction-band bottom. (−1/−2) lies 1.42 eV above the valence-band top and 1.22 eV below the conduction-band bottom. No positive state was found to be stable in the gap.", "Counting from the valence-band top, the study from r²SCAN's energies, in the same gap, has (0/−1) at 1.14 eV; (−1/−2) at 1.46 eV.", "At a charge of 0, it has 1 Se at 1.88 Å and 2 Mg at 2.09 Å, where Se had 1 Se at 2.38 Å and 3 Mg at 2.73 Å (of which 1 Mg is now 3.32 Å away), and lies 0.4 Å off the site. At a charge of −1, with one unpaired electron and 91% of the atoms' spin on one Se and one O, it has 3 Mg at 2.00 Å, where Se had 1 Se at 2.38 Å and 3 Mg at 2.73 Å (of which 1 Se is now 2.67 Å away), and lies 0.3 Å off the site. At a charge of −2, it has 3 Mg at 1.93 Å, where Se had 1 Se at 2.38 Å and 3 Mg at 2.73 Å (of which 1 Se is now 3.13 Å away), and lies 0.7 Å off the site, and 3 Mg atoms have moved 0.7 to 0.8 Å towards the defect's site.", "The charge −1 is stable by only 0.03 eV, which is within this method's error, so it may not be stable at all. HSE06 often makes so wide a gap too narrow, by a few tenths of an eV or, in the widest, by over 2 eV, so levels may lie further from one edge or both than is given, and one just inside the true gap may be missed."], "on_the_method": {"known_error": "This sort of defect wasn't checked systematically, but donors' levels deeper than 0.1 eV were 0.3 eV from measured ones on average, and anion vacancies' 0.5 eV."}}, "run_times": {"this_property": ["Our DFT code, r²SCAN single point (12 atoms, 32 k-points): 5 s on 4 vCPUs (AMD EPYC).", "Our DFT code, HSE06 single point with band energies (12 atoms, 32 k-points, bands at 2 k-points): 33 s on 16 vCPUs (AMD EPYC).", "Our DFT code, r²SCAN single point with band energies (12 atoms, 5×5×5 k-mesh, bands at 4 k-points): 9 s on 4 vCPUs (AMD EPYC).", "Our DFT code, r²SCAN DFPT Γ-point phonons, permittivity and Born charges with their ground state (12 atoms, 54 k-points, further k-points of its own for the field's response): 22 s on 16 vCPUs (AMD EPYC).", "pydefect, finite-size charge corrections, 19 runs: 1 to 4 s each on 4 vCPUs (AMD EPYC), summing to 40 s.", "Its runs, timed or not, include those on the perfect crystal, and the semilocal search for the defect's structures."]}}